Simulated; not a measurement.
{"formula": "CaYZnAl", "space_group": "F-43m", "property": "orbital make-up of the electronic states", "method": {"name": "r²SCAN, with Löwdin's projections of the states", "program": "our DFT code", "known_error": "In our tests on 61 crystals, our DFT code and VASP agreed within 0.05 eV on a centre and 1 point on a share nine times in ten, but another choice of orbitals often changes a share by 10 to 60% of itself, and typically moves a centre by 0.1 eV, or by 0.3 for an early metal's d and 0.7 for a metal's p."}, "notes": ["Our DFT code projects the states on free atoms' orbitals, made orthogonal by Löwdin's method, and our own script averages over energy, so counts and shares are approximate.", "A shell's centre is the mean energy of the middle 80% of its filled states, over all its element's atoms, and its marks are the means around their 10% and 90% points. Its count includes its share of the bonds, so a formally empty shell has one too.", "In our tests against measurement (in arXiv:1505.05245 and arXiv:2007.11150), r²SCAN put the d states of Zn and Cd 1.6 to 3.2 eV too high.", "Energies are from the Fermi level, and states are counted down to −17 eV. A shell may have gaps between its marks, so its centre is a mean and needn't be a level. Weight in a distant band can pull a mark far out, and the centre too.", "Densities of states are of both spins, and are converged to about 5%, except beside narrow peaks and in dips. Those at the Fermi level are averaged over about 0.1 eV, so beside a steep edge they take in its tail.", "The rest of the states lies in shells that aren't named, such as most elements' outer s, or in no orbital, as between the atoms. Most metals' empty p shells aren't projected on, so their neighbours' counts and shares take in part of that weight.", "The empty d shell of Ca is projected on for the shares, and not for the counts.", "The d shells of Ca and Y are wide enough to take in part of the neighbours' states, so their weight in the filled states and at the Fermi level can be too high."], "values": {"filled_shells": {"Y 4d": {"electrons_per_atom": 2.4, "centre_eV": -1.87, "lower_mark_eV": -4.6, "upper_mark_eV": -0.4}, "Zn 3d": {"electrons_per_atom": 10.0, "centre_eV": -7.33, "lower_mark_eV": -7.4, "upper_mark_eV": -7.3}, "Al 3p": {"electrons_per_atom": 3.0, "centre_eV": -1.6, "lower_mark_eV": -4.0, "upper_mark_eV": -0.5}}, "states_at_the_fermi_level_per_eV_per_atom": 0.42, "mean_states_per_eV_per_atom_in_ranges_from_the_fermi_level": {"−1.5 to 0 eV": 0.6, "−0.3 to 0 eV": 0.33, "0 to 0.3 eV": 0.52, "0 to 1.5 eV": 0.63}, "shares_at_the_fermi_level_percent": {"Y 4d": 38, "Ca 3d": 28, "Al 3p": 13, "the rest": 20}, "states_at_the_fermi_level_per_eV_per_atom_of_its_element": {"Ca 3d": 0.48, "Y 4d": 0.64, "Zn 3d": 0.007, "Al 3p": 0.22}}, "structure": {"cell": {"a": 7.268}, "sites": [["Ca", "4a", 0, 0, 0], ["Y", "4b", 0.5, 0.5, 0.5], ["Zn", "4c", 0.25, 0.25, 0.25], ["Al", "4d", 0.75, 0.75, 0.75]], "relaxed_in": "r²SCAN", "starting_structure": "a calculated one from the Alexandria database"}, "ground_state": {"method": "r²SCAN", "program": "our DFT code", "energy_above_hull_meV_per_atom": 71, "magnetic_order": "none"}, "notes_on_the_results": {"notes": ["Within 1.5 eV of the Fermi level the density of states, per eV and atom and averaged over about 0.1 eV, is highest (1.50) at the upper end of that range. Within 1.5 eV of the Fermi level it is lowest (0.29) at +1.05 eV."]}, "run_times": {"this_property": ["Our DFT code, r²SCAN single point with density of states, 2 runs (4 atoms, 9×9×9 k-mesh, 16×16×16 k-mesh for the density of states): 17 s each on 4 vCPUs (Intel Xeon).", "Of these, the runs added for the analysis of the shells (methods run: r²SCAN) used 68 vCPU-seconds.", "Of these, the runs added for the analysis of the Fermi level (methods run: r²SCAN) used 68 vCPU-seconds.", "A calculation may also rest on runs that weren't added for it."]}}